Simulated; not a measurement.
{"formula": "Ca3LaAs3", "space_group": "P2_13", "property": "Bader charges", "method": {"name": "r²SCAN+rVV10, with Bader's analysis of the density", "program": "our DFT code", "known_error": "In our tests on over 100 crystals, our DFT code's and VASP's mean charges of an element differed by 0.01 e in the median, and by about 0.3 e at most, in perchlorates, where our DFT code's match a calculation with all the electrons."}, "notes": ["A Bader charge is not an oxidation state: in a salt it's usually smaller, and in an alloy it also counts how the atoms share the space.", "Our own script averages the atoms' charges, and gives any maximum of the density on a bond between two like atoms of a non-metal or metalloid to those atoms.", "The remaining notes are on the crystal's structure and ground state.", "The gap in r²SCAN+rVV10 is typically 20 to 30% too narrow, by our tests."], "structure": {"cell": {"a": 9.005}, "sites": [["Ca", "4a", 0.0665, 0.0665, 0.0665], ["Ca", "4a", 0.5704, 0.5704, 0.5704], ["Ca", "4a", 0.8146, 0.8146, 0.8146], ["La", "4a", 0.3165, 0.3165, 0.3165], ["As", "12b", 0.0006, 0.7499, 0.1237]], "relaxed_in": "r²SCAN+rVV10", "starting_structure": "a calculated one from the Alexandria database"}, "values": {"mean_charges_e": {"Ca": 1.4, "La": 1.57, "As": -1.92}, "mean_basin_volumes_Å3": {"Ca": 14.6, "La": 23.2, "As": 38.5}}, "ground_state": {"method": "r²SCAN+rVV10", "program": "our DFT code", "energy_above_hull_meV_per_atom": 0, "magnetic_order": "none"}, "run_times": {"this_property": ["Our DFT code, r²SCAN+rVV10 single point with Bader charges (28 atoms, 54 k-points): 25 s on 16 vCPUs (AMD EPYC)."]}}